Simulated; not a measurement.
{"formula": "Li2Ba2US5", "space_group": "C2/m", "property": "magnetic ground state among collinear orders", "method": {"name": "r²SCAN", "program": "dft", "known_error": "On compounds of Ce, Yb and the actinides in our tests, it told rightly whether a magnet has a net moment or is an antiferromagnet in 29 of 41, and gave moments to 30 of 43 that have no magnetic order. Its competing phases and elements may have used any of our builds. Put on one zero, their energies agreed within 0.13 meV per atom in nine of ten, but about one magnetic run in fifty ended in another state."}, "notes": ["The moments are spins alone, and a site's is that within a sphere whose radius is about 0.4 of its atom's shortest bond.", "A label such as S2 counts that element's sites, in the structure's order.", "The values with spin–orbit coupling rest on a further run, with no atom moved and the spins started along c. All the others leave it out. A small change in an actinide's spin doesn't show that the coupling matters little.", "A partly filled 5f shell has several states in r²SCAN, and a calculation can end in one that is up to 0.1 eV per atom above the lowest, with another gap and another ranking of the magnetic orders.", "The moments on uranium are the spins alone, without the orbital moment, which opposes the spin and is usually as large or larger. The real moments on uranium, and their order, may be quite different, or they may vanish.", "r²SCAN puts the filled 5f levels of uranium too high and the empty ones too low, so the real gap may be much wider than r²SCAN's.", "With spin–orbit coupling a gap in r²SCAN is usually too narrow, so it needn't be nearer the real one than the gap without."], "caution": "Some of these results are doubtful; see the notes after them.", "values": {"magnetic_order": "antiferromagnetic", "kind_of_order_is_decided_in_this_method": false, "net_moment_μB_per_formula_unit": 0.0, "site_moments_μB": {"U": [1.91, -1.91], "S2": [0.05, -0.05], "S3": [0.03, -0.03]}, "with_spin_orbit": {"sizes_of_spin_moments_μB": {"U": 1.79}}, "without_it_on_the_same_k_points": {"sizes_of_spin_moments_μB": {"U": 1.91}}, "list_of_orders": [{"order": "the ground state's order (spins opposed in none of the U–U pairs at 4.19 Å, none at 7.17 Å and all at 9.10 Å)", "energy_meV_per_magnetic_atom": -0.6}, {"order": "spins opposed in none of the U–U pairs at 4.19 Å, half at 7.17 Å and all at 9.10 Å", "energy_meV_per_magnetic_atom": -0.6}, {"order": "spins opposed in none of the U–U pairs at 4.19 Å, all at 7.17 Å and all at 9.10 Å", "energy_meV_per_magnetic_atom": -0.5}, {"order": "spins opposed in none of the U–U pairs at 4.19 Å, none at 7.17 Å and half at 9.10 Å", "energy_meV_per_magnetic_atom": -0.3}, {"order": "parallel spins", "energy_meV_per_magnetic_atom": 0}, {"order": "spins opposed in all of the U–U pairs at 4.19 Å, half at 7.17 Å and half at 9.10 Å", "energy_meV_per_magnetic_atom": 13.3}]}, "structure": {"cell": {"a": 13.725, "b": 4.187, "c": 9.732, "beta": 118.3}, "sites": [["Li", "4i", 0.4287, 0, 0.6754], ["Ba", "4i", 0.1712, 0, 0.7167], ["U", "2a", 0, 0, 0], ["S", "2d", 0, 0.5, 0.5], ["S", "4i", 0.1543, 0, 0.2969], ["S", "4i", 0.395, 0, 0.0651]], "relaxed_in": "r²SCAN", "starting_structure": "a guess, made by putting other elements into another crystal's structure, and relaxing or resizing it with learned potentials"}, "ground_state": {"method": "r²SCAN", "program": "dft", "energy_above_hull_meV_per_atom": 0}, "notes_on_the_results": {"notes": ["By their coarse meshes of k-points, the list's energies can be several meV off.", "The magnetic order is undecided, since the lowest states are too close to rank with confidence. One of them has a net moment of 2.0 μB per formula unit, and the values are for another. Spins are parallel out to 8.37 Å, and opposed in all of the U–U pairs at 9.10 Å and in none at 9.30 Å. The spins form alternating (001) layers, 8.6 Å apart.", "This is the lowest state found from ten collinear starts. The list's distances and energies, per U, are from rougher runs with fewer k-points, on the structure relaxed from parallel spins. With the full k-points, and relaxed only where that promised a gain, this state lies 0.6 meV per U below parallel spins. Relaxing this order promised next to no gain, so its structure is the one to which the parallel start relaxed. The list leaves out further states, from −0.2 up."]}}